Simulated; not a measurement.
{"material": "NiBi₂ on CdSe(0001)", "family": "metallic compounds on III–V and II–VI semiconductors", "design": {"semiconductor": "CdSe", "face": "(0001)", "contact": "NiBi2"}, "name": "NiBi₂ on CdSe(0001)", "semiconductor": "CdSe", "semiconductor_face": "(0001)", "contact": "NiBi2", "contact_structure": "relaxed from COD 4003075", "contact_space_group": "C2/m", "spin": "none, so any magnetic order is left out", "terminating_element": null, "segregated_element": null, "method": "Periodic cells of alternating semiconductor and contact, each with two interfaces and its own orientation of the contact, which takes the strain. The learned potential PET-MAD chose each cell's endings and arrangement. Our DFT code then relaxed all but the semiconductor's middle in r²SCAN (PAW, 480 eV). A barrier joins r²SCAN's Fermi level to the bulk's HSE06 band edges through the electrostatic potential in that middle, with spin–orbit coupling in the valence edge. It is the named face's, and the interface energy is the mean of that face's and the opposite one's. The interface energy is against the bulk semiconductor and the strained contact, whose strain energy is the learned potential's, at the chemical potentials given, and against the pure element for any added atoms. A relaxation has settled once its forces are under 0.12 eV/Å and the next step promises under 0.03 eV, or once they are under 0.35 eV/Å and two steps have gained under 0.03 eV.", "check_against_measurements": {"summary": "This method failed its comparison with measurements on such contacts. Against 47 published barriers of cleanly laid contacts on III–V crystals, nearly all pure metals and two on an antimony-covered face, it was 0.30 eV off (root mean square), and 0.19 eV too low on average. The difference between two contacts on one crystal was 0.22 eV off, which is worse than the 0.17 eV of predicting none, though the difference between two semiconductors under one metal did beat that. These compounds, the ordered alloys and interface energies are unchecked. So these values are this method's, and aren't known to be a real contact's.", "properties": {}}, "notes": ["on this polar face the barrier is rough, as the potential's slope in the semiconductor's middle is followed in a straight line to the face", "every interface is clean and at 0 K; the search lets the outer 3 to 4 Å of each crystal mix, which for a reactive metal can take up most or all of the contact, as that may be only 11 Å thick", "the search is short and can miss the lowest arrangement, and the barriers have no image lowering or band bending", "the k-mesh is shifted to leave out the zone's centre, so states at a band's very edge aren't sampled; a negative barrier means that the Fermi level lies in the band, and its size is rough", "VASP supplied the band edges' small steps from the k-mesh to the true extrema, and the spin–orbit shift", "the search could add or remove outer atoms, so the element that meets the contact needn't be the one that usually ends this face", "the comparison with measurements above has no II–VI crystal; in a separate one, electron barriers on ZnS, ZnTe and CdTe were nearly 0.4 eV too low"], "caution": "Some of these results are doubtful; see the notes after them.", "electron_barrier_eV": 0.11, "hole_barrier_eV": 1.31, "hse06_band_gap_eV": 1.41, "interface_energy_J_per_m2": 0.47, "values_are": "means over the cells", "cells_without_a_result": 0, "barrier_standard_error_eV": 0.08, "barrier_standard_error_is": "from the 0.14 eV by which such a contact's cells usually scatter", "chemical_potentials_against_the_elements_eV": {"Cd": -0.76, "Se": -0.76, "Ni": 0.02, "Bi": 0.02}, "cells": [{"contact_face": "(001)", "contact_strains_percent": [-2.5, -4.9], "area_angstrom2": 98.1, "formula": "Bi48Cd47Ni24Se48", "electron_barrier_eV": 0.13, "hole_barrier_eV": 1.29, "interface_energy_J_per_m2": 0.38, "rough_electron_barrier_at_the_opposite_face_eV": 0.47, "k_mesh": [4, 2, 1], "largest_force_eV_per_angstrom": 0.064, "relaxation_settled": true, "thickest_mixed_layer_angstrom": 0.0, "contact_atoms": 72, "contact_atoms_over_3.6_angstrom_from_the_semiconductors": 60, "structure_from_the_learned_potential": {"lattice_angstrom": [[-8.692, 0.0, 0.0], [2.173, -11.292, 0.0], [-4.152, -2.921, 45.924]], "species": ["Bi", "Bi", "Bi", "Bi", "Ni", "Ni", "Ni", "Ni", "Ni", "Ni", "Ni", "Ni", "Bi", "Bi", "Bi", "Bi", "Bi", "Bi", "Bi", "Bi", "Se", "Se", "Se", "Se", "Se", "Se", "Cd", "Cd", "Cd", "Cd", "Cd", "Cd", "Se", "Se", "Se", "Se", "Se", "Se", "Cd", "Cd", "Cd", "Cd", "Cd", "Cd", "Se", "Se", "Se", "Se", "Se", "Se", "Cd", "Cd", "Cd", "Cd", "Cd", "Cd", "Se", "Se", "Se", "Se", "Se", "Se", "Cd", "Cd", "Cd", "Cd", "Cd", "Cd", "Se", "Se", "Se", "Se", "Se", "Se", "Cd", "Cd", "Cd", "Cd", "Cd", "Cd", "Se", "Se", "Se", "Se", "Se", "Se", "Cd", "Cd", "Cd", "Cd", "Cd", "Cd", "Se", "Se", "Se", "Se", "Se", "Se", "Cd", "Cd", "Cd", "Cd", "Cd", "Cd", "Se", "Se", "Se", "Se", "Se", "Se", "Cd", "Cd", "Cd", "Cd", "Cd", "Bi", "Bi", "Bi", "Bi", "Bi", "Bi", "Bi", "Bi", "Ni", "Ni", "Ni", "Ni", "Ni", "Ni", "Ni", "Ni", "Bi", "Bi", "Bi", "Bi", "Bi", "Bi", "Bi", "Bi", "Bi", "Bi", "Bi", "Bi", "Bi", "Bi", "Bi", "Bi", "Ni", "Ni", "Ni", "Ni", "Ni", "Ni", "Ni", "Ni", "Bi", "Bi", "Bi", "Bi", "Bi", "Bi", "Bi", "Bi", "Bi", "Bi", "Bi", "Bi"], "cartesian_positions_angstrom": [[-3.014, -7.989, -18.51], [-0.276, -10.81, -18.482], [0.252, -2.353, -18.429], [-5.774, -5.106, -18.424], [-2.978, -10.664, -18.423], [-2.456, -2.218, -18.386], [-5.688, -7.806, -18.372], [0.222, -5.044, -18.348], [-3.911, -0.887, -16.771], [-4.511, -9.417, -16.787], [-7.219, -6.551, -16.725], [-1.193, -3.684, -16.7], [-1.104, -6.297, -16.253], [-3.753, -3.432, -16.183], [-6.438, -0.66, -16.1], [-4.743, -6.905, -15.845], [-2.064, -9.719, -15.774], [1.726, -9.059, -15.902], [-1.562, -1.268, -15.584], [-7.64, -4.246, -15.427], [-4.358, -4.981, -12.963], [-6.528, -1.236, -12.971], [-6.531, -8.796, -12.934], [-2.225, -8.771, -12.839], [0.073, -4.983, -12.785], [-2.194, -1.263, -12.738], [-0.008, -7.564, -12.014], [-4.379, -7.445, -11.967], [-2.207, -3.824, -11.968], [-2.259, -11.269, -11.932], [-8.646, -0.002, -11.952], [-6.407, -3.695, -11.882], [0.0, -7.519, -9.331], [-4.358, -7.521, -9.301], [-2.159, -3.768, -9.297], [-4.333, 0.007, -9.277], [2.181, -11.274, -9.291], [-6.5, -3.736, -9.242], [-6.532, -8.764, -8.414], [0.011, -5.021, -8.421], [-2.17, -8.764, -8.426], [-4.326, -5.016, -8.413], [-6.511, -1.22, -8.405], [-2.156, -1.26, -8.422], [-6.519, -8.782, -5.757], [0.0, -5.018, -5.757], [-2.173, -8.782, -5.757], [-4.346, -5.018, -5.757], [-6.519, -1.255, -5.757], [-2.173, -1.255, -5.757], [-4.346, -7.528, -4.877], [-6.519, -3.764, -4.877], [0.0, -7.528, -4.877], [-2.173, -3.764, -4.877], [-4.346, 0.0, -4.877], [0.0, 0.0, -4.877], [-4.346, -7.528, -2.212], [-6.519, -3.764, -2.212], [0.0, -7.528, -2.212], [-2.173, -3.764, -2.212], [-4.346, 0.0, -2.212], [0.0, 0.0, -2.212], [-6.519, -8.782, -1.332], [0.0, -5.018, -1.332], [-2.173, -8.782, -1.332], [-4.346, -5.018, -1.332], [-6.519, -1.255, -1.332], [-2.173, -1.255, -1.332], [-6.519, -8.782, 1.332], [0.0, -5.018, 1.332], [-2.173, -8.782, 1.332], [-4.346, -5.018, 1.332], [-6.519, -1.255, 1.332], [-2.173, -1.255, 1.332], [-4.346, -7.528, 2.212], [-6.519, -3.764, 2.212], [0.0, -7.528, 2.212], [-2.173, -3.764, 2.212], [-4.346, 0.0, 2.212], [0.0, 0.0, 2.212], [-4.346, -7.528, 4.877], [-6.519, -3.764, 4.877], [0.0, -7.528, 4.877], [-2.173, -3.764, 4.877], [-4.346, 0.0, 4.877], [0.0, 0.0, 4.877], [-6.519, -8.782, 5.757], [0.0, -5.018, 5.757], [-2.173, -8.782, 5.757], [-4.346, -5.018, 5.757], [-6.519, -1.255, 5.757], [-2.173, -1.255, 5.757], [-6.499, -8.755, 8.448], [-0.002, -5.006, 8.448], [-2.202, -8.78, 8.422], [-4.327, -5.034, 8.398], [-6.527, -1.308, 8.447], [-2.182, -1.309, 8.413], [2.147, -11.293, 9.16], [-2.161, -11.297, 9.187], [-0.026, -7.531, 9.248], [-2.194, -3.8, 9.384], [-6.477, -3.844, 9.362], [-4.322, -7.487, 9.4], [-4.332, -0.035, 11.877], [-0.09, -0.027, 11.879], [-0.076, -7.521, 11.95], [-2.377, -3.938, 12.02], [-4.343, -7.268, 12.045], [-6.287, -3.926, 12.028], [-6.571, -1.383, 12.126], [0.02, -4.83, 12.319], [-6.434, -8.72, 12.266], [-2.351, -8.809, 12.638], [-2.212, -1.449, 12.714], [-4.176, -2.947, 15.354], [-1.48, -5.777, 15.331], [-4.673, -11.433, 15.409], [1.274, -8.651, 15.394], [-5.234, -6.529, 15.717], [-1.968, -0.863, 15.711], [-2.469, -9.317, 15.702], [-7.978, -3.708, 15.726], [-7.758, -6.233, 16.417], [-4.45, -0.529, 16.493], [-4.978, -9.028, 16.464], [-1.794, -3.39, 16.467], [-3.342, -2.188, 18.012], [-0.607, -4.998, 17.971], [-3.887, -10.667, 18.045], [-6.575, -7.813, 17.979], [-6.033, -2.064, 18.025], [-3.325, -4.889, 18.036], [-0.618, -7.69, 18.01], [-6.572, -10.509, 18.037], [-1.406, -11.005, 19.01], [-4.116, -8.181, 18.978], [-0.863, -2.535, 18.963], [-6.837, -5.359, 18.932], [-1.03, -5.412, 20.748], [-3.757, -2.597, 20.76], [-7.01, -8.233, 20.745], [-4.311, -11.063, 20.779], [-7.345, -3.128, 21.766], [0.802, -11.588, 21.781], [-4.633, -5.944, 21.778], [-1.916, -8.76, 21.783], [-1.876, -11.444, 21.799], [-4.592, -8.62, 21.81], [-1.334, -2.975, 21.802], [-7.305, -5.802, 21.807], [0.063, -4.361, 23.709], [-2.662, -1.531, 23.718], [-5.919, -7.18, 23.72], [-3.204, -10.006, 23.716], [-5.32, -1.38, 23.779], [-5.865, -9.847, 23.784], [-2.603, -4.202, 23.78], [0.111, -7.026, 23.779], [-0.784, -10.389, 24.784], [-3.513, -7.579, 24.799], [-8.921, -1.932, 24.757], [-6.206, -4.745, 24.786], [-0.38, -4.765, 26.641], [-3.105, -1.946, 26.676], [-6.37, -7.588, 26.641], [-3.611, -10.44, 26.678]]}, "structure_relaxed_in_r2scan": {"lattice_angstrom": [[-8.692, 0.0, 0.0], [2.173, -11.292, 0.0], [-4.157, -2.907, 45.855]], "species": ["Bi", "Bi", "Bi", "Bi", "Ni", "Ni", "Ni", "Ni", "Ni", "Ni", "Ni", "Ni", "Bi", "Bi", "Bi", "Bi", "Bi", "Bi", "Bi", "Bi", "Se", "Se", "Se", "Se", "Se", "Se", "Cd", "Cd", "Cd", "Cd", "Cd", "Cd", "Se", "Se", "Se", "Se", "Se", "Se", "Cd", "Cd", "Cd", "Cd", "Cd", "Cd", "Se", "Se", "Se", "Se", "Se", "Se", "Cd", "Cd", "Cd", "Cd", "Cd", "Cd", "Se", "Se", "Se", "Se", "Se", "Se", "Cd", "Cd", "Cd", "Cd", "Cd", "Cd", "Se", "Se", "Se", "Se", "Se", "Se", "Cd", "Cd", "Cd", "Cd", "Cd", "Cd", "Se", "Se", "Se", "Se", "Se", "Se", "Cd", "Cd", "Cd", "Cd", "Cd", "Cd", "Se", "Se", "Se", "Se", "Se", "Se", "Cd", "Cd", "Cd", "Cd", "Cd", "Cd", "Se", "Se", "Se", "Se", "Se", "Se", "Cd", "Cd", "Cd", "Cd", "Cd", "Bi", "Bi", "Bi", "Bi", "Bi", "Bi", "Bi", "Bi", "Ni", "Ni", "Ni", "Ni", "Ni", "Ni", "Ni", "Ni", "Bi", "Bi", "Bi", "Bi", "Bi", "Bi", "Bi", "Bi", "Bi", "Bi", "Bi", "Bi", "Bi", "Bi", "Bi", "Bi", "Ni", "Ni", "Ni", "Ni", "Ni", "Ni", "Ni", "Ni", "Bi", "Bi", "Bi", "Bi", "Bi", "Bi", "Bi", "Bi", "Bi", "Bi", "Bi", "Bi"], "cartesian_positions_angstrom": [[-3.018, -7.976, -18.53], [-0.298, -10.804, -18.493], [0.218, -2.341, -18.443], [-5.803, -5.102, -18.453], [-2.963, -10.632, -18.401], [-2.444, -2.174, -18.35], [-5.664, -7.766, -18.347], [0.233, -4.993, -18.294], [-3.94, -0.908, -16.753], [-4.51, -9.412, -16.778], [-7.22, -6.562, -16.71], [-1.23, -3.709, -16.682], [-1.107, -6.334, -16.25], [-3.787, -3.464, -16.188], [-6.459, -0.658, -16.096], [-4.753, -6.894, -15.839], [-2.082, -9.729, -15.768], [1.736, -9.063, -15.89], [-1.586, -1.286, -15.594], [-7.643, -4.237, -15.462], [-4.346, -4.983, -12.946], [-6.522, -1.241, -12.967], [-6.524, -8.815, -12.93], [-2.214, -8.779, -12.826], [0.087, -4.991, -12.79], [-2.181, -1.267, -12.734], [0.002, -7.572, -12.019], [-4.371, -7.453, -11.98], [-2.185, -3.828, -11.975], [-2.247, -11.279, -11.944], [-8.642, -0.02, -11.947], [-6.408, -3.703, -11.891], [0.001, -7.519, -9.33], [-4.358, -7.523, -9.308], [-2.156, -3.773, -9.296], [-4.331, 0.005, -9.278], [2.183, -11.276, -9.284], [-6.499, -3.739, -9.247], [-6.532, -8.763, -8.423], [0.014, -5.021, -8.429], [-2.171, -8.765, -8.437], [-4.325, -5.019, -8.423], [-6.508, -1.222, -8.413], [-2.158, -1.263, -8.431], [-6.519, -8.782, -5.757], [0.0, -5.018, -5.757], [-2.173, -8.782, -5.757], [-4.346, -5.018, -5.757], [-6.519, -1.255, -5.757], [-2.173, -1.255, -5.757], [-4.346, -7.528, -4.877], [-6.519, -3.764, -4.877], [0.0, -7.528, -4.877], [-2.173, -3.764, -4.877], [-4.346, 0.0, -4.877], [0.0, 0.0, -4.877], [-4.346, -7.528, -2.212], [-6.519, -3.764, -2.212], [0.0, -7.528, -2.212], [-2.173, -3.764, -2.212], [-4.346, 0.0, -2.212], [0.0, 0.0, -2.212], [-6.519, -8.782, -1.332], [0.0, -5.018, -1.332], [-2.173, -8.782, -1.332], [-4.346, -5.018, -1.332], [-6.519, -1.255, -1.332], [-2.173, -1.255, -1.332], [-6.519, -8.782, 1.332], [0.0, -5.018, 1.332], [-2.173, -8.782, 1.332], [-4.346, -5.018, 1.332], [-6.519, -1.255, 1.332], [-2.173, -1.255, 1.332], [-4.346, -7.528, 2.212], [-6.519, -3.764, 2.212], [0.0, -7.528, 2.212], [-2.173, -3.764, 2.212], [-4.346, 0.0, 2.212], [0.0, 0.0, 2.212], [-4.346, -7.528, 4.877], [-6.519, -3.764, 4.877], [0.0, -7.528, 4.877], [-2.173, -3.764, 4.877], [-4.346, 0.0, 4.877], [0.0, 0.0, 4.877], [-6.519, -8.782, 5.757], [0.0, -5.018, 5.757], [-2.173, -8.782, 5.757], [-4.346, -5.018, 5.757], [-6.519, -1.255, 5.757], [-2.173, -1.255, 5.757], [-6.498, -8.752, 8.435], [0.002, -5.005, 8.434], [-2.193, -8.777, 8.408], [-4.324, -5.033, 8.394], [-6.525, -1.307, 8.437], [-2.174, -1.306, 8.401], [2.15, -11.289, 9.184], [-2.158, -11.298, 9.19], [-0.023, -7.526, 9.268], [-2.188, -3.795, 9.389], [-6.477, -3.844, 9.372], [-4.316, -7.498, 9.394], [-4.322, -0.023, 11.864], [-0.076, -0.001, 11.887], [-0.068, -7.507, 11.955], [-2.37, -3.91, 12.013], [-4.316, -7.27, 12.025], [-6.288, -3.913, 12.03], [-6.557, -1.365, 12.171], [0.015, -4.822, 12.411], [-6.418, -8.69, 12.336], [-2.332, -8.805, 12.702], [-2.209, -1.424, 12.745], [-4.177, -2.968, 15.411], [-1.477, -5.785, 15.37], [-4.667, -11.449, 15.431], [1.271, -8.654, 15.411], [-5.231, -6.515, 15.76], [-1.954, -0.846, 15.731], [-2.458, -9.301, 15.742], [-7.975, -3.683, 15.732], [-7.759, -6.23, 16.44], [-4.45, -0.535, 16.508], [-4.986, -9.044, 16.475], [-1.788, -3.382, 16.489], [-3.356, -2.215, 18.027], [-0.612, -5.017, 17.988], [-3.903, -10.704, 18.05], [-6.569, -7.837, 17.992], [-6.017, -2.076, 18.06], [-3.295, -4.898, 18.076], [-0.582, -7.689, 18.061], [-6.564, -10.508, 18.069], [-1.43, -11.029, 18.993], [-4.12, -8.204, 18.94], [-0.875, -2.546, 18.929], [-6.833, -5.366, 18.88], [-0.989, -5.367, 20.822], [-3.73, -2.559, 20.826], [-6.974, -8.18, 20.82], [-4.284, -11.025, 20.847], [-7.302, -3.093, 21.698], [0.844, -11.554, 21.72], [-4.582, -5.906, 21.715], [-1.874, -8.717, 21.714], [-1.828, -11.394, 21.873], [-4.546, -8.573, 21.901], [-1.294, -2.922, 21.89], [-7.255, -5.75, 21.919], [0.005, -4.414, 23.587], [-2.713, -1.592, 23.617], [-5.98, -7.243, 23.591], [-3.263, -10.069, 23.576], [-5.379, -1.436, 23.796], [-5.927, -9.906, 23.808], [-2.656, -4.263, 23.804], [0.045, -7.08, 23.808], [-0.838, -10.422, 24.662], [-3.564, -7.627, 24.683], [-8.951, -1.975, 24.659], [-6.252, -4.794, 24.679], [-0.394, -4.742, 26.655], [-3.113, -1.905, 26.65], [-6.379, -7.564, 26.663], [-3.621, -10.402, 26.691]]}}, {"contact_face": "(20-1)", "contact_strains_percent": [-3.2, -6.4], "area_angstrom2": 114.5, "formula": "Bi56Cd54Ni24Se56", "electron_barrier_eV": 0.1, "hole_barrier_eV": 1.32, "interface_energy_J_per_m2": 0.41, "rough_electron_barrier_at_the_opposite_face_eV": 0.49, "k_mesh": [4, 2, 1], "largest_force_eV_per_angstrom": 0.031, "relaxation_settled": true, "thickest_mixed_layer_angstrom": 0.0, "contact_atoms": 80, "contact_atoms_over_3.6_angstrom_from_the_semiconductors": 70, "structure_from_the_learned_potential": {"lattice_angstrom": [[0.0, 7.528, 0.0], [-15.211, -3.764, 0.0], [1.97, 1.114, 45.507]], "species": ["Ni", "Ni", "Ni", "Ni", "Bi", "Bi", "Bi", "Bi", "Ni", "Ni", "Bi", "Bi", "Bi", "Bi", "Ni", "Ni", "Bi", "Bi", "Bi", "Bi", "Bi", "Bi", "Bi", "Bi", "Se", "Se", "Se", "Se", "Se", "Se", "Se", "Cd", "Cd", "Cd", "Cd", "Cd", "Cd", "Cd", "Se", "Se", "Se", "Se", "Se", "Se", "Se", "Cd", "Cd", "Cd", "Cd", "Cd", "Cd", "Cd", "Se", "Se", "Se", "Se", "Se", "Se", "Se", "Cd", "Cd", "Cd", "Cd", "Cd", "Cd", "Cd", "Se", "Se", "Se", "Se", "Se", "Se", "Se", "Cd", "Cd", "Cd", "Cd", "Cd", "Cd", "Cd", "Se", "Se", "Se", "Se", "Se", "Se", "Se", "Cd", "Cd", "Cd", "Cd", "Cd", "Cd", "Cd", "Se", "Se", "Se", "Se", "Se", "Se", "Se", "Cd", "Cd", "Cd", "Cd", "Cd", "Cd", "Cd", "Se", "Se", "Se", "Se", "Se", "Se", "Se", "Cd", "Cd", "Cd", "Cd", "Cd", "Cd", "Cd", "Cd", "Se", "Cd", "Cd", "Se", "Cd", "Cd", "Se", "Se", "Se", "Se", "Se", "Bi", "Bi", "Bi", "Bi", "Bi", "Bi", "Bi", "Bi", "Bi", "Ni", "Ni", "Bi", "Bi", "Bi", "Ni", "Ni", "Bi", "Bi", "Bi", "Bi", "Ni", "Ni", "Ni", "Ni", "Bi", "Bi", "Bi", "Bi", "Bi", "Bi", "Bi", "Bi", "Ni", "Ni", "Ni", "Ni", "Bi", "Bi", "Bi", "Bi", "Bi", "Bi", "Bi", "Bi", "Ni", "Ni", "Ni", "Ni", "Bi", "Bi", "Bi", "Bi", "Bi", "Bi", "Bi", "Bi"], "cartesian_positions_angstrom": [[-0.793, 6.922, -18.728], [-4.592, 5.853, -18.71], [-8.46, 4.928, -18.625], [-12.243, 4.07, -18.64], [-5.289, 0.983, -18.617], [-12.813, -0.86, -18.53], [-1.432, 1.996, -18.512], [-9.108, 0.018, -18.457], [-3.047, 0.103, -17.64], [-6.779, -0.909, -17.545], [-13.859, 2.259, -17.518], [-10.024, 3.142, -17.435], [-6.188, 4.039, -17.442], [-2.345, 5.096, -17.403], [-14.457, -2.608, -17.289], [-10.653, -1.774, -17.238], [-7.465, 1.074, -15.835], [-1.154, 0.082, -15.726], [-4.814, -0.89, -15.737], [-8.469, -1.979, -15.684], [-3.628, 2.079, -15.67], [-12.414, 4.409, -15.659], [-14.549, -0.572, -15.524], [-11.357, -0.015, -15.372], [-8.724, 2.535, -13.047], [-13.076, 2.452, -12.978], [-2.214, 6.247, -12.931], [-6.526, -1.258, -12.868], [-10.878, -1.21, -12.813], [-15.176, -1.326, -12.816], [-4.369, 2.456, -12.814], [-10.897, 3.631, -12.021], [-2.206, 3.776, -12.002], [-6.606, 3.76, -12.007], [-8.625, 0.115, -11.967], [-0.016, 7.358, -11.945], [-4.342, -0.066, -11.886], [-13.07, 0.058, -11.842], [-10.858, 3.78, -9.349], [-2.172, 3.761, -9.324], [-6.525, 3.759, -9.325], [-8.692, 0.016, -9.304], [-15.211, 3.767, -9.292], [-13.041, 0.012, -9.216], [-4.346, -0.004, -9.238], [-15.235, -1.253, -8.414], [-10.845, -1.254, -8.421], [-13.021, 2.549, -8.416], [-6.531, -1.268, -8.426], [-8.692, 2.523, -8.421], [-2.164, 6.259, -8.417], [-4.351, 2.524, -8.424], [-15.211, -1.255, -5.757], [-10.865, -1.255, -5.757], [-13.038, 2.509, -5.757], [-6.519, -1.255, -5.757], [-8.692, 2.509, -5.757], [-2.173, 6.273, -5.757], [-4.346, 2.509, -5.757], [-13.038, 0.0, -4.877], [-8.692, 0.0, -4.877], [-10.865, 3.764, -4.877], [-4.346, 0.0, -4.877], [-6.519, 3.764, -4.877], [0.0, 0.0, -4.877], [-2.173, 3.764, -4.877], [-13.038, 0.0, -2.212], [-8.692, 0.0, -2.212], [-10.865, 3.764, -2.212], [-4.346, 0.0, -2.212], [-6.519, 3.764, -2.212], [0.0, 0.0, -2.212], [-2.173, 3.764, -2.212], [-15.211, -1.255, -1.332], [-10.865, -1.255, -1.332], [-13.038, 2.509, -1.332], [-6.519, -1.255, -1.332], [-8.692, 2.509, -1.332], [-2.173, 6.273, -1.332], [-4.346, 2.509, -1.332], [-15.211, -1.255, 1.332], [-10.865, -1.255, 1.332], [-13.038, 2.509, 1.332], [-6.519, -1.255, 1.332], [-8.692, 2.509, 1.332], [-2.173, 6.273, 1.332], [-4.346, 2.509, 1.332], [-13.038, 0.0, 2.212], [-8.692, 0.0, 2.212], [-10.865, 3.764, 2.212], [-4.346, 0.0, 2.212], [-6.519, 3.764, 2.212], [0.0, 0.0, 2.212], [-2.173, 3.764, 2.212], [-13.038, 0.0, 4.877], [-8.692, 0.0, 4.877], [-10.865, 3.764, 4.877], [-4.346, 0.0, 4.877], [-6.519, 3.764, 4.877], [0.0, 0.0, 4.877], [-2.173, 3.764, 4.877], [-15.211, -1.255, 5.757], [-10.865, -1.255, 5.757], [-13.038, 2.509, 5.757], [-6.519, -1.255, 5.757], [-8.692, 2.509, 5.757], [-2.173, 6.273, 5.757], [-4.346, 2.509, 5.757], [-15.226, -1.219, 8.443], [-10.831, -1.268, 8.377], [-12.998, 2.495, 8.452], [-6.526, -1.271, 8.446], [-8.668, 2.508, 8.448], [-2.21, 6.248, 8.447], [-4.362, 2.508, 8.384], [-0.007, -0.005, 9.162], [-12.974, -0.054, 9.277], [-4.38, 0.04, 9.319], [-2.244, 3.728, 9.346], [-8.704, -0.01, 9.332], [-10.814, 3.804, 9.339], [-6.481, 3.749, 9.371], [-12.919, 2.42, 11.908], [-15.198, -3.731, 11.875], [-2.28, 6.206, 12.056], [-15.198, -0.984, 12.034], [-12.783, -0.143, 11.954], [-6.56, -1.266, 12.098], [-8.656, 2.514, 12.042], [-4.378, 0.197, 11.975], [-8.879, -0.076, 11.983], [-10.838, 3.951, 12.006], [-2.395, 3.63, 12.024], [-6.332, 3.665, 12.02], [-10.895, -0.295, 15.18], [-3.22, 1.557, 15.212], [-7.096, 0.835, 15.217], [-4.79, 5.981, 15.253], [-8.051, 5.23, 15.236], [-12.002, 4.276, 15.268], [-14.648, -1.402, 15.311], [-0.886, 6.939, 15.341], [-13.281, 1.214, 16.876], [-5.002, 0.483, 16.916], [-8.834, -0.385, 16.894], [-1.878, 3.951, 16.959], [-9.458, 2.222, 16.962], [-5.592, 3.089, 17.061], [-12.642, -1.365, 17.059], [-1.171, 1.378, 17.085], [-6.611, -1.353, 18.029], [-2.796, -0.48, 18.053], [-10.358, -2.23, 18.036], [-14.124, -3.26, 18.166], [-7.223, 1.261, 18.16], [-11.033, 0.386, 18.142], [-3.407, 2.123, 18.223], [-14.841, -0.617, 18.21], [-5.21, 1.143, 19.973], [-9.001, 0.268, 19.928], [-12.766, -0.69, 19.931], [-1.375, 2.053, 19.971], [-7.748, 3.35, 20.008], [-11.563, 2.42, 20.008], [-0.165, 5.182, 20.02], [-3.948, 4.233, 20.047], [-5.741, 3.244, 21.773], [-9.531, 2.361, 21.748], [-13.336, 1.424, 21.756], [-1.924, 4.191, 21.78], [-6.364, 5.816, 22.019], [-10.152, 4.924, 21.991], [-13.977, 3.978, 21.985], [-2.59, 6.75, 22.011], [-7.344, 1.506, 23.03], [-11.118, 0.609, 23.0], [-14.897, -0.353, 23.017], [-3.515, 2.43, 23.033], [-7.961, 4.072, 23.272], [-11.748, 3.179, 23.245], [-0.349, 5.968, 23.233], [-4.164, 4.982, 23.27], [-5.93, 3.98, 25.02], [-9.746, 3.08, 25.015], [-13.525, 2.17, 24.964], [-2.106, 4.968, 24.98], [-8.48, -1.382, 25.085], [-12.267, -2.238, 25.045], [-0.877, 0.574, 25.052], [-4.722, -0.429, 25.105]]}, "structure_relaxed_in_r2scan": {"lattice_angstrom": [[0.0, 7.528, 0.0], [-15.211, -3.764, 0.0], [1.936, 1.288, 45.386]], "species": ["Ni", "Ni", "Ni", "Ni", "Bi", "Bi", "Bi", "Bi", "Ni", "Ni", "Bi", "Bi", "Bi", "Bi", "Ni", "Ni", "Bi", "Bi", "Bi", "Bi", "Bi", "Bi", "Bi", "Bi", "Se", "Se", "Se", "Se", "Se", "Se", "Se", "Cd", "Cd", "Cd", "Cd", "Cd", "Cd", "Cd", "Se", "Se", "Se", "Se", "Se", "Se", "Se", "Cd", "Cd", "Cd", "Cd", "Cd", "Cd", "Cd", "Se", "Se", "Se", "Se", "Se", "Se", "Se", "Cd", "Cd", "Cd", "Cd", "Cd", "Cd", "Cd", "Se", "Se", "Se", "Se", "Se", "Se", "Se", "Cd", "Cd", "Cd", "Cd", "Cd", "Cd", "Cd", "Se", "Se", "Se", "Se", "Se", "Se", "Se", "Cd", "Cd", "Cd", "Cd", "Cd", "Cd", "Cd", "Se", "Se", "Se", "Se", "Se", "Se", "Se", "Cd", "Cd", "Cd", "Cd", "Cd", "Cd", "Cd", "Se", "Se", "Se", "Se", "Se", "Se", "Se", "Cd", "Cd", "Cd", "Cd", "Cd", "Cd", "Cd", "Cd", "Se", "Cd", "Cd", "Se", "Cd", "Cd", "Se", "Se", "Se", "Se", "Se", "Bi", "Bi", "Bi", "Bi", "Bi", "Bi", "Bi", "Bi", "Bi", "Ni", "Ni", "Bi", "Bi", "Bi", "Ni", "Ni", "Bi", "Bi", "Bi", "Bi", "Ni", "Ni", "Ni", "Ni", "Bi", "Bi", "Bi", "Bi", "Bi", "Bi", "Bi", "Bi", "Ni", "Ni", "Ni", "Ni", "Bi", "Bi", "Bi", "Bi", "Bi", "Bi", "Bi", "Bi", "Ni", "Ni", "Ni", "Ni", "Bi", "Bi", "Bi", "Bi", "Bi", "Bi", "Bi", "Bi"], "cartesian_positions_angstrom": [[-0.817, 6.879, -18.625], [-4.609, 5.84, -18.661], [-8.448, 4.932, -18.546], [-12.245, 4.0, -18.546], [-5.306, 1.004, -18.6], [-12.877, -0.93, -18.612], [-1.471, 1.952, -18.546], [-9.13, 0.036, -18.585], [-3.07, 0.065, -17.653], [-6.831, -0.866, -17.588], [-13.856, 2.179, -17.482], [-9.975, 3.099, -17.368], [-6.183, 4.068, -17.328], [-2.383, 5.055, -17.32], [-14.472, -2.684, -17.336], [-10.665, -1.769, -17.383], [-7.421, 1.073, -15.855], [-1.167, 0.064, -15.707], [-4.859, -0.875, -15.705], [-8.528, -1.896, -15.706], [-3.61, 2.047, -15.714], [-12.395, 4.5, -15.699], [-14.605, -0.639, -15.57], [-11.338, -0.011, -15.475], [-8.707, 2.547, -13.045], [-13.066, 2.477, -12.991], [-2.207, 6.273, -12.9], [-6.512, -1.228, -12.846], [-10.863, -1.184, -12.828], [-15.163, -1.296, -12.812], [-4.349, 2.476, -12.826], [-10.893, 3.664, -12.033], [-2.192, 3.788, -11.998], [-6.594, 3.773, -12.014], [-8.632, 0.13, -11.956], [0.005, 7.387, -11.939], [-4.334, -0.032, -11.865], [-13.038, 0.08, -11.857], [-10.853, 3.784, -9.354], [-2.168, 3.764, -9.32], [-6.521, 3.762, -9.326], [-8.692, 0.02, -9.295], [-15.204, 3.772, -9.287], [-13.038, 0.021, -9.225], [-4.341, 0.0, -9.222], [-15.228, -1.248, -8.417], [-10.848, -1.254, -8.426], [-13.012, 2.554, -8.419], [-6.532, -1.268, -8.43], [-8.69, 2.53, -8.425], [-2.157, 6.262, -8.42], [-4.35, 2.532, -8.427], [-15.211, -1.255, -5.757], [-10.865, -1.255, -5.757], [-13.038, 2.509, -5.757], [-6.519, -1.255, -5.757], [-8.692, 2.509, -5.757], [-2.173, 6.273, -5.757], [-4.346, 2.509, -5.757], [-13.038, 0.0, -4.877], [-8.692, 0.0, -4.877], [-10.865, 3.764, -4.877], [-4.346, 0.0, -4.877], [-6.519, 3.764, -4.877], [0.0, 0.0, -4.877], [-2.173, 3.764, -4.877], [-13.038, 0.0, -2.212], [-8.692, 0.0, -2.212], [-10.865, 3.764, -2.212], [-4.346, 0.0, -2.212], [-6.519, 3.764, -2.212], [0.0, 0.0, -2.212], [-2.173, 3.764, -2.212], [-15.211, -1.255, -1.332], [-10.865, -1.255, -1.332], [-13.038, 2.509, -1.332], [-6.519, -1.255, -1.332], [-8.692, 2.509, -1.332], [-2.173, 6.273, -1.332], [-4.346, 2.509, -1.332], [-15.211, -1.255, 1.332], [-10.865, -1.255, 1.332], [-13.038, 2.509, 1.332], [-6.519, -1.255, 1.332], [-8.692, 2.509, 1.332], [-2.173, 6.273, 1.332], [-4.346, 2.509, 1.332], [-13.038, 0.0, 2.212], [-8.692, 0.0, 2.212], [-10.865, 3.764, 2.212], [-4.346, 0.0, 2.212], [-6.519, 3.764, 2.212], [0.0, 0.0, 2.212], [-2.173, 3.764, 2.212], [-13.038, 0.0, 4.877], [-8.692, 0.0, 4.877], [-10.865, 3.764, 4.877], [-4.346, 0.0, 4.877], [-6.519, 3.764, 4.877], [0.0, 0.0, 4.877], [-2.173, 3.764, 4.877], [-15.211, -1.255, 5.757], [-10.865, -1.255, 5.757], [-13.038, 2.509, 5.757], [-6.519, -1.255, 5.757], [-8.692, 2.509, 5.757], [-2.173, 6.273, 5.757], [-4.346, 2.509, 5.757], [-15.227, -1.219, 8.442], [-10.841, -1.269, 8.377], [-13.007, 2.494, 8.441], [-6.534, -1.276, 8.44], [-8.676, 2.503, 8.441], [-2.217, 6.248, 8.436], [-4.367, 2.504, 8.384], [-0.016, -0.009, 9.165], [-12.976, -0.048, 9.296], [-4.388, 0.034, 9.323], [-2.251, 3.73, 9.355], [-8.711, -0.014, 9.344], [-10.827, 3.797, 9.336], [-6.49, 3.743, 9.386], [-12.937, 2.428, 11.984], [-15.216, -3.736, 11.874], [-2.296, 6.208, 12.102], [-15.21, -1.007, 12.026], [-12.804, -0.142, 11.97], [-6.561, -1.278, 12.111], [-8.678, 2.508, 12.056], [-4.388, 0.194, 11.979], [-8.882, -0.087, 11.996], [-10.853, 3.954, 11.999], [-2.396, 3.63, 12.028], [-6.348, 3.654, 12.034], [-10.854, -0.385, 15.267], [-3.198, 1.468, 15.299], [-7.046, 0.733, 15.298], [-4.73, 5.953, 15.35], [-8.034, 5.179, 15.328], [-12.016, 4.213, 15.392], [-14.635, -1.398, 15.372], [-0.77, 6.955, 15.447], [-13.245, 1.171, 16.876], [-4.962, 0.424, 17.039], [-8.784, -0.458, 17.008], [-1.898, 3.938, 16.907], [-9.484, 2.151, 16.926], [-5.632, 3.052, 17.012], [-12.61, -1.416, 17.148], [-1.154, 1.364, 17.188], [-6.551, -1.42, 18.09], [-2.734, -0.519, 18.135], [-10.324, -2.321, 18.098], [-14.096, -3.319, 18.194], [-7.221, 1.21, 18.178], [-10.999, 0.308, 18.138], [-3.416, 2.094, 18.208], [-14.84, -0.645, 18.2], [-5.216, 1.177, 20.008], [-9.006, 0.272, 19.981], [-12.785, -0.668, 19.96], [-1.384, 2.102, 19.997], [-7.746, 3.275, 20.025], [-11.544, 2.35, 20.056], [-0.148, 5.153, 20.058], [-3.932, 4.195, 20.048], [-5.737, 3.276, 21.8], [-9.517, 2.359, 21.827], [-13.343, 1.448, 21.855], [-1.933, 4.245, 21.831], [-6.394, 5.858, 21.92], [-10.183, 4.946, 21.916], [-13.989, 4.026, 21.89], [-2.612, 6.817, 21.917], [-7.311, 1.53, 23.079], [-11.114, 0.601, 23.072], [-14.919, -0.339, 23.066], [-3.52, 2.473, 23.067], [-7.971, 4.103, 23.163], [-11.768, 3.185, 23.13], [-0.368, 6.001, 23.099], [-4.176, 5.026, 23.118], [-5.957, 4.157, 24.941], [-9.782, 3.192, 24.937], [-13.576, 2.27, 24.892], [-2.151, 5.099, 24.902], [-8.513, -1.331, 25.03], [-12.301, -2.224, 24.974], [-0.902, 0.622, 24.962], [-4.727, -0.346, 25.005]]}}, {"contact_face": "(310)", "contact_strains_percent": [4.3, -4.3], "area_angstrom2": 98.1, "formula": "Bi39Cd48Ni19Se48", "electron_barrier_eV": 0.09, "hole_barrier_eV": 1.33, "interface_energy_J_per_m2": 0.63, "rough_electron_barrier_at_the_opposite_face_eV": 0.06, "k_mesh": [4, 2, 1], "largest_force_eV_per_angstrom": 0.05, "relaxation_settled": true, "thickest_mixed_layer_angstrom": 0.0, "contact_atoms": 58, "contact_atoms_over_3.6_angstrom_from_the_semiconductors": 41, "structure_from_the_learned_potential": {"lattice_angstrom": [[-4.346, -7.528, 0.0], [8.692, -7.528, 0.0], [-3.375, -4.163, 43.298]], "species": ["Bi", "Bi", "Ni", "Ni", "Bi", "Bi", "Bi", "Ni", "Bi", "Ni", "Bi", "Bi", "Bi", "Ni", "Bi", "Se", "Se", "Se", "Se", "Se", "Se", "Cd", "Cd", "Cd", "Cd", "Cd", "Cd", "Se", "Se", "Se", "Se", "Se", "Se", "Cd", "Cd", "Cd", "Cd", "Cd", "Cd", "Se", "Se", "Se", "Se", "Se", "Se", "Cd", "Cd", "Cd", "Cd", "Cd", "Cd", "Se", "Se", "Se", "Se", "Se", "Se", "Cd", "Cd", "Cd", "Cd", "Cd", "Cd", "Se", "Se", "Se", "Se", "Se", "Se", "Cd", "Cd", "Cd", "Cd", "Cd", "Cd", "Se", "Se", "Se", "Se", "Se", "Se", "Cd", "Cd", "Cd", "Cd", "Cd", "Cd", "Se", "Se", "Se", "Se", "Se", "Se", "Cd", "Cd", "Cd", "Cd", "Cd", "Cd", "Se", "Se", "Se", "Se", "Se", "Se", "Cd", "Cd", "Cd", "Cd", "Cd", "Cd", "Bi", "Bi", "Bi", "Bi", "Ni", "Ni", "Bi", "Bi", "Bi", "Ni", "Ni", "Ni", "Ni", "Bi", "Bi", "Bi", "Bi", "Bi", "Bi", "Ni", "Ni", "Bi", "Bi", "Bi", "Bi", "Ni", "Ni", "Bi", "Bi", "Bi", "Bi", "Ni", "Ni", "Bi", "Bi", "Bi", "Bi", "Ni", "Ni", "Bi", "Bi", "Bi", "Bi"], "cartesian_positions_angstrom": [[2.823, -4.069, -18.899], [7.054, -8.02, -17.811], [5.414, -10.204, -18.164], [1.349, -6.297, -18.228], [3.037, -10.613, -16.947], [-0.868, -6.643, -16.643], [2.133, -4.746, -16.058], [4.723, -8.339, -16.464], [0.635, -1.629, -15.609], [-0.355, -4.225, -15.545], [5.326, -5.955, -15.55], [6.045, -10.457, -15.516], [2.286, -7.847, -15.595], [6.939, -8.034, -15.06], [4.223, -13.452, -15.25], [-0.066, -4.924, -13.201], [-2.225, -8.802, -12.996], [4.36, -5.114, -12.876], [6.589, -8.612, -12.758], [2.19, -8.806, -12.781], [4.378, -12.565, -12.61], [2.118, -3.78, -12.082], [-0.038, -7.472, -12.144], [-2.054, -3.656, -11.963], [2.094, -11.321, -11.895], [4.323, -7.551, -11.812], [-4.214, -7.592, -11.724], [2.167, -3.775, -9.401], [-0.031, -7.487, -9.433], [-2.149, -3.756, -9.321], [2.156, -11.271, -9.254], [4.333, -7.532, -9.194], [0.032, -0.001, -9.133], [4.319, -4.999, -8.404], [-2.104, -8.818, -8.409], [4.357, -12.499, -8.402], [2.097, -8.74, -8.416], [0.02, -5.022, -8.408], [6.518, -8.799, -8.391], [4.346, -5.018, -5.757], [-2.173, -8.782, -5.757], [4.346, -12.546, -5.757], [2.173, -8.782, -5.757], [0.0, -5.018, -5.757], [6.519, -8.782, -5.757], [2.173, -11.292, -4.877], [0.0, -7.528, -4.877], [-2.173, -3.764, -4.877], [4.346, -7.528, -4.877], [2.173, -3.764, -4.877], [0.0, 0.0, -4.877], [2.173, -11.292, -2.212], [0.0, -7.528, -2.212], [-2.173, -3.764, -2.212], [4.346, -7.528, -2.212], [2.173, -3.764, -2.212], [0.0, 0.0, -2.212], [4.346, -5.018, -1.332], [-2.173, -8.782, -1.332], [4.346, -12.546, -1.332], [2.173, -8.782, -1.332], [0.0, -5.018, -1.332], [6.519, -8.782, -1.332], [4.346, -5.018, 1.332], [-2.173, -8.782, 1.332], [4.346, -12.546, 1.332], [2.173, -8.782, 1.332], [0.0, -5.018, 1.332], [6.519, -8.782, 1.332], [2.173, -11.292, 2.212], [0.0, -7.528, 2.212], [-2.173, -3.764, 2.212], [4.346, -7.528, 2.212], [2.173, -3.764, 2.212], [0.0, 0.0, 2.212], [2.173, -11.292, 4.877], [0.0, -7.528, 4.877], [-2.173, -3.764, 4.877], [4.346, -7.528, 4.877], [2.173, -3.764, 4.877], [0.0, 0.0, 4.877], [4.346, -5.018, 5.757], [-2.173, -8.782, 5.757], [4.346, -12.546, 5.757], [2.173, -8.782, 5.757], [0.0, -5.018, 5.757], [6.519, -8.782, 5.757], [4.381, -5.01, 8.41], [-2.174, -8.769, 8.397], [4.342, -12.526, 8.421], [2.129, -8.823, 8.444], [-0.007, -5.01, 8.438], [6.533, -8.852, 8.465], [-0.024, -7.513, 9.302], [-4.337, -7.508, 9.238], [4.327, -7.541, 9.15], [2.191, -11.323, 9.394], [2.194, -3.752, 9.22], [6.507, -11.373, 9.42], [-0.159, -7.491, 11.976], [4.407, -14.927, 11.922], [4.327, -7.519, 11.832], [2.245, -11.357, 12.08], [2.271, -3.71, 11.858], [6.426, -11.402, 12.133], [6.589, -8.811, 12.154], [0.106, -4.935, 12.782], [2.086, -8.786, 12.597], [-2.298, -8.849, 13.116], [4.365, -5.03, 12.983], [4.249, -12.574, 13.518], [-0.138, -10.29, 15.355], [1.735, -7.176, 15.182], [-0.4, -0.463, 15.31], [-1.837, -6.454, 15.833], [-2.425, -9.026, 15.837], [1.428, -12.532, 16.167], [4.9, -7.289, 15.327], [1.01, -4.018, 15.58], [3.277, -10.606, 16.239], [3.368, -5.202, 15.466], [4.224, -13.057, 16.106], [0.985, -10.633, 17.813], [-3.489, -7.265, 17.768], [5.791, -12.027, 18.238], [1.349, -8.041, 18.244], [-1.606, -9.374, 18.283], [2.756, -13.271, 18.336], [3.803, -5.32, 18.02], [-0.845, -1.75, 18.129], [-1.135, -6.789, 18.811], [3.286, -10.674, 19.002], [0.472, -4.65, 19.206], [4.782, -8.478, 19.302], [-3.316, -7.182, 20.451], [1.076, -10.872, 20.496], [-1.778, -4.976, 20.729], [2.515, -8.635, 20.697], [-1.212, -2.435, 21.504], [3.048, -6.116, 21.428], [-0.026, -7.367, 21.195], [4.384, -11.279, 21.337], [0.525, -4.89, 22.002], [4.956, -8.73, 22.006], [2.022, -2.648, 22.362], [6.425, -6.548, 22.444], [-1.709, -5.191, 23.458], [2.659, -9.017, 23.352], [-0.12, -3.01, 23.971], [4.121, -6.78, 23.735], [-4.102, -7.995, 25.096], [0.382, -11.774, 24.504], [1.623, -5.419, 24.399], [5.998, -9.393, 24.441]]}, "structure_relaxed_in_r2scan": {"lattice_angstrom": [[-4.346, -7.528, 0.0], [8.692, -7.528, 0.0], [-3.326, -4.072, 43.272]], "species": ["Bi", "Bi", "Ni", "Ni", "Bi", "Bi", "Bi", "Ni", "Bi", "Ni", "Bi", "Bi", "Bi", "Ni", "Bi", "Se", "Se", "Se", "Se", "Se", "Se", "Cd", "Cd", "Cd", "Cd", "Cd", "Cd", "Se", "Se", "Se", "Se", "Se", "Se", "Cd", "Cd", "Cd", "Cd", "Cd", "Cd", "Se", "Se", "Se", "Se", "Se", "Se", "Cd", "Cd", "Cd", "Cd", "Cd", "Cd", "Se", "Se", "Se", "Se", "Se", "Se", "Cd", "Cd", "Cd", "Cd", "Cd", "Cd", "Se", "Se", "Se", "Se", "Se", "Se", "Cd", "Cd", "Cd", "Cd", "Cd", "Cd", "Se", "Se", "Se", "Se", "Se", "Se", "Cd", "Cd", "Cd", "Cd", "Cd", "Cd", "Se", "Se", "Se", "Se", "Se", "Se", "Cd", "Cd", "Cd", "Cd", "Cd", "Cd", "Se", "Se", "Se", "Se", "Se", "Se", "Cd", "Cd", "Cd", "Cd", "Cd", "Cd", "Bi", "Bi", "Bi", "Bi", "Ni", "Ni", "Bi", "Bi", "Bi", "Ni", "Ni", "Ni", "Ni", "Bi", "Bi", "Bi", "Bi", "Bi", "Bi", "Ni", "Ni", "Bi", "Bi", "Bi", "Bi", "Ni", "Ni", "Bi", "Bi", "Bi", "Bi", "Ni", "Ni", "Bi", "Bi", "Bi", "Bi", "Ni", "Ni", "Bi", "Bi", "Bi", "Bi"], "cartesian_positions_angstrom": [[2.854, -4.107, -18.877], [7.039, -8.033, -17.806], [5.416, -10.2, -18.188], [1.347, -6.293, -18.272], [3.061, -10.652, -16.883], [-0.857, -6.666, -16.64], [2.114, -4.723, -16.044], [4.712, -8.4, -16.457], [0.613, -1.624, -15.666], [-0.37, -4.234, -15.572], [5.311, -6.001, -15.578], [6.089, -10.447, -15.554], [2.269, -7.822, -15.645], [6.936, -8.0, -15.053], [4.219, -13.45, -15.236], [-0.067, -4.941, -13.18], [-2.216, -8.8, -12.988], [4.36, -5.089, -12.884], [6.595, -8.604, -12.758], [2.185, -8.778, -12.785], [4.382, -12.558, -12.576], [2.109, -3.775, -12.097], [-0.043, -7.46, -12.145], [-2.055, -3.654, -11.985], [2.094, -11.295, -11.922], [4.322, -7.528, -11.834], [-4.202, -7.594, -11.734], [2.166, -3.774, -9.395], [-0.026, -7.488, -9.419], [-2.149, -3.748, -9.32], [2.156, -11.268, -9.258], [4.336, -7.528, -9.198], [0.033, 0.003, -9.126], [4.322, -4.996, -8.421], [-2.102, -8.82, -8.424], [4.356, -12.494, -8.421], [2.104, -8.743, -8.433], [0.018, -5.021, -8.423], [6.519, -8.795, -8.404], [4.346, -5.018, -5.757], [-2.173, -8.782, -5.757], [4.346, -12.546, -5.757], [2.173, -8.782, -5.757], [0.0, -5.018, -5.757], [6.519, -8.782, -5.757], [2.173, -11.292, -4.877], [0.0, -7.528, -4.877], [-2.173, -3.764, -4.877], [4.346, -7.528, -4.877], [2.173, -3.764, -4.877], [0.0, 0.0, -4.877], [2.173, -11.292, -2.212], [0.0, -7.528, -2.212], [-2.173, -3.764, -2.212], [4.346, -7.528, -2.212], [2.173, -3.764, -2.212], [0.0, 0.0, -2.212], [4.346, -5.018, -1.332], [-2.173, -8.782, -1.332], [4.346, -12.546, -1.332], [2.173, -8.782, -1.332], [0.0, -5.018, -1.332], [6.519, -8.782, -1.332], [4.346, -5.018, 1.332], [-2.173, -8.782, 1.332], [4.346, -12.546, 1.332], [2.173, -8.782, 1.332], [0.0, -5.018, 1.332], [6.519, -8.782, 1.332], [2.173, -11.292, 2.212], [0.0, -7.528, 2.212], [-2.173, -3.764, 2.212], [4.346, -7.528, 2.212], [2.173, -3.764, 2.212], [0.0, 0.0, 2.212], [2.173, -11.292, 4.877], [0.0, -7.528, 4.877], [-2.173, -3.764, 4.877], [4.346, -7.528, 4.877], [2.173, -3.764, 4.877], [0.0, 0.0, 4.877], [4.346, -5.018, 5.757], [-2.173, -8.782, 5.757], [4.346, -12.546, 5.757], [2.173, -8.782, 5.757], [0.0, -5.018, 5.757], [6.519, -8.782, 5.757], [4.379, -5.004, 8.4], [-2.18, -8.775, 8.383], [4.344, -12.525, 8.412], [2.126, -8.827, 8.424], [-0.006, -5.008, 8.422], [6.535, -8.851, 8.445], [-0.032, -7.514, 9.295], [-4.335, -7.507, 9.245], [4.323, -7.539, 9.142], [2.192, -11.322, 9.403], [2.188, -3.754, 9.25], [6.508, -11.372, 9.426], [-0.158, -7.501, 11.943], [4.397, -14.93, 11.906], [4.316, -7.533, 11.805], [2.26, -11.363, 12.074], [2.291, -3.71, 11.877], [6.471, -11.404, 12.123], [6.578, -8.811, 12.166], [0.153, -4.97, 12.851], [2.081, -8.798, 12.62], [-2.293, -8.83, 13.132], [4.39, -5.062, 12.999], [4.295, -12.57, 13.523], [-0.151, -10.315, 15.386], [1.683, -7.185, 15.189], [-0.412, -0.457, 15.354], [-1.868, -6.427, 15.829], [-2.426, -8.994, 15.828], [1.411, -12.524, 16.132], [4.873, -7.313, 15.377], [1.008, -4.013, 15.666], [3.235, -10.579, 16.282], [3.356, -5.233, 15.444], [4.229, -13.042, 16.1], [0.941, -10.674, 17.818], [-3.498, -7.3, 17.773], [5.788, -12.038, 18.236], [1.343, -8.077, 18.28], [-1.636, -9.37, 18.304], [2.752, -13.236, 18.333], [3.782, -5.35, 18.009], [-0.867, -1.768, 18.144], [-1.186, -6.772, 18.818], [3.225, -10.591, 19.008], [0.457, -4.693, 19.208], [4.806, -8.463, 19.297], [-3.367, -7.153, 20.462], [1.042, -10.927, 20.477], [-1.792, -4.988, 20.767], [2.491, -8.706, 20.752], [-1.227, -2.415, 21.488], [3.086, -6.2, 21.444], [-0.064, -7.362, 21.208], [4.365, -11.233, 21.329], [0.521, -4.856, 21.988], [4.923, -8.653, 21.977], [2.064, -2.666, 22.303], [6.464, -6.514, 22.399], [-1.684, -5.158, 23.493], [2.667, -9.008, 23.404], [-0.06, -3.034, 23.938], [4.201, -6.832, 23.766], [-4.043, -7.988, 25.007], [0.413, -11.772, 24.45], [1.66, -5.375, 24.394], [6.004, -9.295, 24.404]]}}], "notes_on_the_results": {"notes": ["the chemical potentials given are in the middle of the range that the two crystals allow; the search could add or remove atoms at those, as if from a reservoir, and the interface energy includes what that gained; had the two crystals been their only source, with pure elements left over, the same cells would give about 0.5 J/m², or less if those elements reacted in turn", "at electron barriers under 0.16 eV the Fermi level is inside r²SCAN's own conduction band, whose electrons may hold the barrier up", "the calculated gap is 0.2 to 0.4 eV narrower than the measured one"]}, "run_times": ["structure search with the learned potential PET-MAD, 3 runs (154 to 190 atoms): 741 to 970 s each on 16 vCPUs (AMD EPYC).", "r²SCAN relaxation in our DFT code, 3 runs (154 to 190 atoms): 137 to 460 s each on 60 vCPUs (AMD EPYC).", "r²SCAN single point in our DFT code (167 atoms): 564 s on 60 vCPUs (AMD EPYC).", "r²SCAN single point in our DFT code, 2 runs (154 to 190 atoms): 164 to 237 s each on 60 vCPUs (AMD EPYC)."]}